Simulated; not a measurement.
{"material": "Sn(100) on Ti-ended TiB₂(0001) (aluminium diboride structure)", "family": "metal films on borides", "design": {"metal": "Sn(100)", "substrate": "TiB2(0001):Ti"}, "interface": "Sn(100) on Ti-ended TiB₂(0001) (aluminium diboride structure)", "metal_structure": "β-tin", "model": "A clean film on a clean face, at 0 K. It is strained to a common cell with at least six of its atoms to a layer, and never to a smaller one or a multiple of that, even where the two lattices match, so it usually meets the face at many different sites. The work of adhesion is the work to part them, or twice the metal's surface energy if that is less. The contact angle follows from it by the Young–Dupré equation.", "method": "r²SCAN+rVV10 with PAW at 450 eV, in the DFT code. The learned potential PET-MAD searched for the face's reconstruction and the film's placing, and DFT relaxed the lowest that it found, with the ceramic's lower half held and the film's outer layers rigid. There is no dipole correction. Each material's crystal and surface energy, and an insulator's band edges, were calculated once beforehand, and aren't among this design's timed runs.", "check_against_measurements": {"summary": "The work of adhesion was compared with published wetting, mostly read at second hand (Samsonov 1973, Passerone 2006 and 2007, and others). Nearly all is of liquid drops, whose works were divided by 0.78, the median ratio of the liquids' measured tensions to the calculated surface energies. On 18 pairs, changes were 1.21 J/m² off, against 1.36 for predicting none. All 18 were calculated to wet fully, though 13 were measured at over 90°, perhaps on oxidised faces. Each value is then twice the metal's surface energy, whatever the substrate. With one disputed pair, Cu on TiB₂, the method is no better than predicting no change. The height is unchecked. Those pairs are all on TiB₂, ZrB₂ and HfB₂, so the other borides are unchecked, as are films of Sb, Bi and compounds.", "properties": {"work of adhesion": {"bar": "missed, with an error in a change of 1.21 J/m² where at most 0.45 was allowed, and 55% of signs right where 80% were needed", "least_change_taken_as_resolved": "1.3 J/m²"}}}, "caution": "Some of these results are doubtful; see the notes after them.", "work_of_adhesion_J_per_m2": 1.19, "work_to_part_J_per_m2": 3.54, "work_to_part_before_sides_relax_J_per_m2": 3.76, "work_to_part_by_PET_MAD_J_per_m2": 3.18, "given_back_as_sides_relax_J_per_m2": {"film": 0.2, "ceramic": 0.01}, "contact_angle_degrees": 0, "metal_surface_energy_J_per_m2": 0.59, "ceramic_surface_energy_mean_of_both_faces_J_per_m2": 4.68, "first_layer_above_highest_ceramic_atom_angstrom": 2.31, "first_layer_to_nearest_ceramic_atom": {"Sn–Ti": {"least_angstrom": 2.74, "mean_angstrom": 2.76, "film_atoms": 10, "film_atoms_near_the_least": 10, "near_means_within_angstrom": 0.35}, "Sn–B": {"least_angstrom": 3.87, "mean_angstrom": 3.9, "film_atoms": 10, "film_atoms_near_the_least": 10, "near_means_within_angstrom": 0.35}}, "in_the_top_angstrom_of_a_cell_of_the_bare_face": "1 Ti", "area_angstrom2": 94.9, "film_principal_strains": [0.0303, -0.0044], "angle_as_laid_between_film_shortest_in_plane_bond_and_face_shortest_repeat_degrees": 14.6, "k_mesh": [4, 2, 1], "structure_relaxed_by_PET_MAD": {"cell_angstrom": [[-3.023, 5.235, 0.0], [-13.601, -7.853, 0.0], [0.0, 0.0, 30.039]], "elements": ["Ti", "Ti", "Ti", "Ti", "Ti", "Ti", "Ti", "Ti", "Ti", "Ti", "Ti", "Ti", "B", "B", "B", "B", "B", "B", "B", "B", "B", "B", "B", "B", "B", "B", "B", "B", "B", "B", "B", "B", "B", "B", "B", "B", "Ti", "Ti", "Ti", "Ti", "Ti", "Ti", "Ti", "Ti", "Ti", "Ti", "Ti", "Ti", "B", "B", "B", "B", "B", "B", "B", "B", "B", "B", "B", "B", "B", "B", "B", "B", "B", "B", "B", "B", "B", "B", "B", "B", "Ti", "Ti", "Ti", "Ti", "Ti", "Ti", "Ti", "Ti", "Ti", "Ti", "Ti", "Ti", "B", "B", "B", "B", "B", "B", "B", "B", "B", "B", "B", "B", "B", "B", "B", "B", "B", "B", "B", "B", "B", "B", "B", "B", "Sn", "Sn", "Sn", "Sn", "Sn", "Sn", "Sn", "Sn", "Sn", "Sn", "Sn", "Sn", "Sn", "Sn", "Sn", "Sn", "Sn", "Sn", "Sn", "Sn", "Sn", "Sn", "Sn", "Sn", "Sn", "Sn", "Sn", "Sn", "Sn", "Sn", "Sn", "Sn", "Sn", "Sn", "Sn", "Sn", "Sn", "Sn", "Sn", "Sn"], "positions_angstrom": [[-13.56, -2.606, 13.436], [-12.055, -5.268, 13.414], [-10.609, -2.614, 13.406], [-9.054, -0.044, 13.411], [-12.072, 0.029, 13.407], [-7.583, -2.644, 13.434], [-6.035, 0.02, 13.444], [-4.556, 2.605, 13.388], [-7.587, 2.64, 13.472], [-2.998, 0.015, 13.39], [-15.113, -5.194, 13.472], [-16.644, -2.613, 13.443], [-13.597, -4.361, 11.879], [-15.109, -1.747, 11.871], [-10.576, -4.363, 11.863], [-9.066, -1.75, 11.869], [-12.087, -1.742, 11.851], [-10.575, 0.873, 11.866], [-6.05, -1.745, 11.891], [-4.539, 0.876, 11.879], [-7.56, 0.874, 11.895], [-6.056, 3.494, 11.884], [-1.507, 0.887, 11.872], [-3.02, 3.499, 11.876], [-12.09, -3.493, 11.868], [-13.596, -0.876, 11.87], [-9.07, -3.491, 11.852], [-7.554, -0.876, 11.87], [-10.578, -0.874, 11.862], [-9.068, 1.743, 11.878], [-4.54, -0.87, 11.875], [-3.018, 1.757, 11.885], [-6.058, 1.749, 11.872], [-4.533, 4.37, 11.879], [-13.599, -6.103, 11.896], [-15.108, -3.485, 11.892], [-13.602, -2.618, 10.263], [-12.091, -5.236, 10.266], [-10.578, -2.618, 10.26], [-9.065, 0.001, 10.265], [-9.066, -5.235, 10.259], [-7.554, -2.617, 10.263], [-6.047, 0.001, 10.266], [-4.535, 2.621, 10.266], [-4.537, -2.616, 10.267], [-3.023, 0.004, 10.266], [-1.509, 2.622, 10.268], [0.002, 0.004, 10.266], [-13.601, -4.363, 8.652], [-12.09, -6.98, 8.652], [-10.579, -4.363, 8.652], [-9.068, -1.745, 8.652], [-12.09, -1.745, 8.652], [-7.556, -4.363, 8.652], [-6.045, -1.745, 8.652], [-4.534, 0.872, 8.652], [-7.556, 0.872, 8.652], [-3.022, -1.745, 8.652], [-1.511, 0.872, 8.652], [-3.022, 3.49, 8.652], [-12.09, -3.49, 8.652], [-10.579, -6.108, 8.652], [-9.068, -3.49, 8.652], [-7.556, -0.872, 8.652], [-10.579, -0.872, 8.652], [-6.045, -3.49, 8.652], [-4.534, -0.872, 8.652], [-3.022, 1.745, 8.652], [-6.045, 1.745, 8.652], [-1.511, -0.872, 8.652], [-13.601, -6.108, 8.652], [-15.113, -3.49, 8.652], [-13.601, -2.618, 6.996], [-12.09, -5.235, 6.996], [-10.579, -2.618, 6.996], [-9.068, 0.0, 6.996], [-9.068, -5.235, 6.996], [-7.556, -2.618, 6.996], [-6.045, 0.0, 6.996], [-4.534, 2.618, 6.996], [-4.534, -2.618, 6.996], [-3.022, 0.0, 6.996], [-1.511, 2.618, 6.996], [0.0, 0.0, 6.996], [-13.601, -4.363, 5.5], [-12.09, -6.98, 5.5], [-10.579, -4.363, 5.5], [-9.068, -1.745, 5.5], [-12.09, -1.745, 5.5], [-7.556, -4.363, 5.5], [-6.045, -1.745, 5.5], [-4.534, 0.872, 5.5], [-7.556, 0.872, 5.5], [-3.022, -1.745, 5.5], [-1.511, 0.872, 5.5], [-3.022, 3.49, 5.5], [-12.09, -3.49, 5.5], [-13.601, -0.873, 5.5], [-9.068, -3.49, 5.5], [-7.556, -0.873, 5.5], [-10.579, -0.873, 5.5], [-9.068, 1.745, 5.5], [-4.534, -0.873, 5.5], [-3.022, 1.745, 5.5], [-6.045, 1.745, 5.5], [-4.534, 4.363, 5.5], [-13.601, -6.108, 5.5], [-15.113, -3.49, 5.5], [-12.55, 1.664, 15.766], [-16.114, 0.972, 15.8], [-18.288, -1.607, 15.783], [-20.968, -3.17, 15.765], [-24.118, -3.646, 15.772], [-11.799, -1.394, 15.764], [-15.012, -1.892, 15.773], [-17.006, -4.356, 15.763], [-19.686, -5.922, 15.782], [-23.027, -6.502, 15.795], [-9.926, 0.188, 18.634], [-12.599, -1.419, 18.64], [-15.336, -2.882, 18.604], [-17.896, -4.726, 18.599], [-20.787, -6.12, 18.63], [-12.119, 2.357, 18.638], [-14.84, 0.835, 18.634], [-17.559, -0.746, 18.629], [-20.203, -2.568, 18.597], [-23.074, -3.877, 18.598], [-12.788, 2.003, 21.606], [-15.508, 0.433, 21.606], [-18.228, -1.138, 21.606], [-20.949, -2.709, 21.606], [-23.669, -4.279, 21.606], [-11.957, -1.007, 21.606], [-14.677, -2.578, 21.606], [-17.397, -4.148, 21.606], [-20.118, -5.719, 21.606], [-22.838, -7.289, 21.606], [-9.916, 0.171, 24.539], [-12.637, -1.4, 24.539], [-15.357, -2.97, 24.539], [-18.077, -4.541, 24.539], [-20.798, -6.111, 24.539], [-12.108, 2.396, 24.539], [-14.828, 0.825, 24.539], [-17.548, -0.745, 24.539], [-20.269, -2.316, 24.539], [-22.989, -3.886, 24.539]]}, "structure_relaxed_by_DFT": {"cell_angstrom": [[-3.023, 5.235, 0.0], [-13.601, -7.853, 0.0], [0.0, 0.0, 30.039]], "elements": ["Ti", "Ti", "Ti", "Ti", "Ti", "Ti", "Ti", "Ti", "Ti", "Ti", "Ti", "Ti", "B", "B", "B", "B", "B", "B", "B", "B", "B", "B", "B", "B", "B", "B", "B", "B", "B", "B", "B", "B", "B", "B", "B", "B", "Ti", "Ti", "Ti", "Ti", "Ti", "Ti", "Ti", "Ti", "Ti", "Ti", "Ti", "Ti", "B", "B", "B", "B", "B", "B", "B", "B", "B", "B", "B", "B", "B", "B", "B", "B", "B", "B", "B", "B", "B", "B", "B", "B", "Ti", "Ti", "Ti", "Ti", "Ti", "Ti", "Ti", "Ti", "Ti", "Ti", "Ti", "Ti", "B", "B", "B", "B", "B", "B", "B", "B", "B", "B", "B", "B", "B", "B", "B", "B", "B", "B", "B", "B", "B", "B", "B", "B", "Sn", "Sn", "Sn", "Sn", "Sn", "Sn", "Sn", "Sn", "Sn", "Sn", "Sn", "Sn", "Sn", "Sn", "Sn", "Sn", "Sn", "Sn", "Sn", "Sn", "Sn", "Sn", "Sn", "Sn", "Sn", "Sn", "Sn", "Sn", "Sn", "Sn", "Sn", "Sn", "Sn", "Sn", "Sn", "Sn", "Sn", "Sn", "Sn", "Sn"], "positions_angstrom": [[-13.57, -2.619, 13.418], [-12.06, -5.265, 13.406], [-10.601, -2.619, 13.397], [-9.055, -0.038, 13.402], [-12.073, 0.019, 13.397], [-7.572, -2.645, 13.417], [-6.04, 0.01, 13.428], [-4.545, 2.59, 13.401], [-7.586, 2.633, 13.445], [-2.996, -0.006, 13.4], [-15.113, -5.204, 13.446], [-16.637, -2.618, 13.428], [-13.594, -4.365, 11.889], [-15.107, -1.752, 11.881], [-10.574, -4.367, 11.874], [-9.066, -1.755, 11.876], [-12.087, -1.748, 11.866], [-10.575, 0.866, 11.873], [-6.048, -1.749, 11.894], [-4.533, 0.867, 11.884], [-7.559, 0.869, 11.896], [-6.05, 3.485, 11.891], [-1.504, 0.877, 11.884], [-3.02, 3.49, 11.887], [-12.086, -3.497, 11.876], [-13.593, -0.879, 11.878], [-9.067, -3.494, 11.865], [-7.553, -0.881, 11.879], [-10.577, -0.878, 11.873], [-9.069, 1.738, 11.886], [-4.536, -0.875, 11.886], [-3.016, 1.746, 11.892], [-6.053, 1.741, 11.883], [-4.53, 4.359, 11.884], [-13.596, -6.108, 11.898], [-15.108, -3.49, 11.896], [-13.602, -2.621, 10.272], [-12.09, -5.24, 10.272], [-10.578, -2.621, 10.266], [-9.064, -0.002, 10.272], [-9.066, -5.238, 10.266], [-7.553, -2.619, 10.271], [-6.046, -0.003, 10.275], [-4.534, 2.616, 10.275], [-4.536, -2.619, 10.277], [-3.021, -0.001, 10.275], [-1.509, 2.618, 10.278], [0.003, -0.001, 10.276], [-13.601, -4.363, 8.652], [-12.09, -6.98, 8.652], [-10.579, -4.363, 8.652], [-9.068, -1.745, 8.652], [-12.09, -1.745, 8.652], [-7.556, -4.363, 8.652], [-6.045, -1.745, 8.652], [-4.534, 0.872, 8.652], [-7.556, 0.872, 8.652], [-3.022, -1.745, 8.652], [-1.511, 0.872, 8.652], [-3.022, 3.49, 8.652], [-12.09, -3.49, 8.652], [-10.579, -6.108, 8.652], [-9.068, -3.49, 8.652], [-7.556, -0.872, 8.652], [-10.579, -0.872, 8.652], [-6.045, -3.49, 8.652], [-4.534, -0.872, 8.652], [-3.022, 1.745, 8.652], [-6.045, 1.745, 8.652], [-1.511, -0.872, 8.652], [-13.601, -6.108, 8.652], [-15.113, -3.49, 8.652], [-13.601, -2.618, 6.996], [-12.09, -5.235, 6.996], [-10.579, -2.618, 6.996], [-9.068, 0.0, 6.996], [-9.068, -5.235, 6.996], [-7.556, -2.618, 6.996], [-6.045, 0.0, 6.996], [-4.534, 2.618, 6.996], [-4.534, -2.618, 6.996], [-3.022, 0.0, 6.996], [-1.511, 2.618, 6.996], [0.0, 0.0, 6.996], [-13.601, -4.363, 5.5], [-12.09, -6.98, 5.5], [-10.579, -4.363, 5.5], [-9.068, -1.745, 5.5], [-12.09, -1.745, 5.5], [-7.556, -4.363, 5.5], [-6.045, -1.745, 5.5], [-4.534, 0.872, 5.5], [-7.556, 0.872, 5.5], [-3.022, -1.745, 5.5], [-1.511, 0.872, 5.5], [-3.022, 3.49, 5.5], [-12.09, -3.49, 5.5], [-13.601, -0.873, 5.5], [-9.068, -3.49, 5.5], [-7.556, -0.873, 5.5], [-10.579, -0.873, 5.5], [-9.068, 1.745, 5.5], [-4.534, -0.873, 5.5], [-3.022, 1.745, 5.5], [-6.045, 1.745, 5.5], [-4.534, 4.363, 5.5], [-13.601, -6.108, 5.5], [-15.113, -3.49, 5.5], [-12.566, 1.654, 15.739], [-16.045, 0.953, 15.776], [-18.305, -1.481, 15.753], [-21.014, -3.01, 15.762], [-24.076, -3.702, 15.747], [-11.795, -1.389, 15.736], [-14.989, -1.947, 15.748], [-17.116, -4.251, 15.762], [-19.799, -5.832, 15.753], [-23.045, -6.578, 15.774], [-10.028, 0.258, 18.543], [-12.709, -1.35, 18.538], [-15.41, -2.89, 18.539], [-18.114, -4.531, 18.559], [-20.85, -6.102, 18.548], [-12.118, 2.483, 18.54], [-14.854, 0.963, 18.542], [-17.537, -0.695, 18.546], [-20.261, -2.28, 18.559], [-23.032, -3.808, 18.536], [-12.805, 2.031, 21.477], [-15.526, 0.46, 21.477], [-18.246, -1.11, 21.477], [-20.966, -2.681, 21.477], [-23.686, -4.251, 21.477], [-11.974, -0.979, 21.477], [-14.694, -2.55, 21.477], [-17.415, -4.12, 21.477], [-20.135, -5.691, 21.477], [-22.855, -7.262, 21.477], [-9.934, 0.198, 24.41], [-12.654, -1.372, 24.41], [-15.374, -2.943, 24.41], [-18.095, -4.513, 24.41], [-20.815, -6.084, 24.41], [-12.125, 2.424, 24.41], [-14.846, 0.853, 24.41], [-17.566, -0.718, 24.41], [-20.286, -2.288, 24.41], [-23.006, -3.859, 24.41]]}, "work_of_adhesion_is_capped": "The calculated work to part is larger than the metal's own work of cohesion, so the work of adhesion is the latter. The work to part is the interface's, and a margin of under about 0.1 J/m² doesn't settle which would break first.", "notes_on_the_results": {"warnings": ["The first layer's atoms have moved sideways against one another by 0.5 Å in rms, so that layer has turned or rearranged under the rest of the film, and the results are for that structure. In PET-MAD this placing takes 3.18 J/m² to part, against a median of 3.18 for all 16."]}, "run_times": ["search of a film's placings with PET-MAD (148 atoms): 49 s on 16 vCPUs (Intel Xeon).", "r²SCAN+rVV10 relaxation of a slab, 5 runs (40 to 148 atoms): 56 to 310 s each on 16 vCPUs (AMD EPYC, Intel Xeon)."]}